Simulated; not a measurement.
{"formula": "Ta2Rh2InSb", "space_group": "I-42d", "property": "effective masses", "method": {"name": "r²SCAN without spin–orbit coupling or phonons, as the bare bands' conductivity masses, averaged over each edge's carriers at 300 K", "program": "The DFT code and BoltzTraP2 26.3.1", "known_error": "We have no test on the edges of a gap that may lie between d levels, whose masses depend strongly on the functional."}, "notes": ["A carrier's mass is the harmonic mean over directions.", "The distance to the next band is the least at one k-point, among the states within 0.1 eV of the edge.", "Spin–orbit coupling on its heavy atoms can change the masses markedly.", "Spin–orbit coupling splits a degenerate valence top, and can make the holes' density-of-states mass lighter.", "The remaining notes are on the crystal's structure and ground state.", "In an intermetallic compound, boride, carbide or silicide of a transition metal, the gap in r²SCAN can be too wide as well as too narrow."], "values": {"electron_mass_mₑ": 0.39, "electron_masses_by_direction_mₑ": {"in the ab plane": 0.32, "along c": 0.71}, "electron_density_of_states_mass_mₑ": 0.53, "effective_density_of_conduction_states_at_300_K_per_cm3": 9.6e+18, "conduction_bottom_at": "Γ", "distance_to_the_next_conduction_band_eV": 0.0, "hole_mass_mₑ": 0.52, "hole_masses_by_direction_mₑ": {"in the ab plane": 0.37, "along c": 2.5}, "hole_density_of_states_mass_mₑ": 1.1, "effective_density_of_valence_states_at_300_K_per_cm3": 2.7e+19, "valence_top_at": "Γ", "distance_to_the_next_valence_band_eV": 0.0}, "structure": {"cell": {"a": 6.15, "c": 12.325}, "sites": [["Ta", "8c", 0, 0, 0.2463], ["Rh", "8d", 0.2592, 0.25, 0.125], ["In", "4a", 0, 0, 0], ["Sb", "4b", 0, 0, 0.5]], "relaxed_in": "r²SCAN", "starting_structure": "a calculated one from the Open Quantum Materials Database"}, "ground_state": {"method": "r²SCAN", "program": "dft", "energy_above_hull_meV_per_atom": 19, "magnetic_order": "none"}, "notes_on_the_results": {"notes": ["Two bands meet at the valence top."]}, "run_times": {"this_property": ["r²SCAN single point with band energies (12 atoms, 5×5×5 k-mesh, bands at 30 k-points): 24 s on 4 vCPUs (AMD EPYC).", "r²SCAN single point with band energies, 5 runs (12 atoms, 5×5×5 k-mesh): from 17 s (bands at 98 k-points) to 33 s (bands at 320 k-points) on 16 vCPUs (AMD EPYC), summing to 2.1 min.", "BoltzTraP2, band interpolation and Boltzmann transport (12 atoms, 9 bands, 430 irreducible k-points): 14 s on 4 vCPUs (Intel Xeon).", "Together these used 37 vCPU-minutes."]}}